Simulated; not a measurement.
{"formula": "MgIr2Ga2", "space_group": "P4/mbm", "property": "optical response and colour of a metal", "method": {"name": "r²SCAN", "program": "dft", "known_error": "In our tests on 21 metals, its reflectance near 633 nm missed the measured one by 4 percentage points in the median, but by 19 to 28 in copper, TiN and AuAl₂, and in an earlier test by 38 in VN."}, "notes": ["The spectrum is that of independent particles, without local fields or spin–orbit coupling. The free electrons' damping isn't calculated, but taken as 0.1 eV. The transitions between bands are smeared by 0.1 eV, and their lifetimes, which would smooth peaks and dips, are left out.", "A reflectance is a flat surface's at normal incidence, and the colour is that of its mirror reflection in daylight. They and ε are means over polarisations. The film is free-standing and has that mean ε, and the sunlight is AM1.5G. The sphere is far smaller than the wavelength, and a value for a range is a mean over photon energy.", "The lowest plasmon is taken as the first energy at which ε₁ rises through zero with an ε₂ under 2, or under 5 if that zero is sharp. The strongest peak of energy loss can lie far higher. Over 8 eV ε₁ often grazes zero, so the plasmon can be many eV wide, and another zero could have counted. Its energy hasn't been tested against measurement."], "values": {"unscreened_plasma_energy_of_free_electrons_eV": 4.96, "polarisation_of_plasmon_and_onset": "none, as they are those of the mean ε", "lowest_plasmon_eV": 19.75, "interband_onset_eV": null, "reflectance_percent": {"450 nm": 50, "550 nm": 52, "633 nm": 51, "650 nm": 51}, "permittivity_at_633_nm": {"ε1": -0.14, "ε2": 18}, "interband_ε2": {"0.5 eV": 34, "0.75 eV": 21, "1 eV": 16, "1.25 eV": 19, "1.5 eV": 25, "2 eV": 17, "3 eV": 8.9, "5 eV": 8.9}, "plasmonic_quality_−ε1/ε2_at_633_nm": 0.01, "colour_CIELAB": {"L*": 77, "a*": -2, "b*": 2, "C*": 3}, "sunlight_absorbed_by_an_opaque_piece_percent": 45, "daylight_through_a_10_nm_film_percent": 28, "width_of_hyperbolic_range_eV": 0.0, "absorption_of_a_small_sphere_in_water_um2_per_um3": {"400 to 700 nm": 16, "700 to 1350 nm": 7.2}, "mean_interband_ε2_from_800_to_2500_nm": 21}, "structure": {"cell": {"a": 7.205, "c": 2.943}, "sites": [["Mg", "2a", 0, 0, 0], ["Ir", "4g", 0.1483, 0.6483, 0], ["Ga", "4h", 0.3505, 0.8505, 0.5]], "relaxed_in": "r²SCAN", "starting_structure": "a calculated one from the Alexandria database"}, "ground_state": {"method": "r²SCAN", "program": "dft", "energy_above_hull_meV_per_atom": 33, "magnetic_order": "none"}, "notes_on_the_results": {"notes": ["The mean ε₁ first rises through zero at 1.12 eV, but with an ε₂ of 19 that is too damped to count as a plasmon. The lowest zero that is sharp, or has little loss, is the plasmon at 19.75 eV. By axis, the lowest plasmons are: none under 8 eV (a zero at 1.08 eV is too damped) across c and 1.22 eV along c.", "Up to 8 eV, the mean ε₂ of the transitions between bands has local peaks of 25 at 1.5 eV, 12 at 4.4 eV and 11 at 7.0 eV. It is already over 1 at 0.3 eV, the lowest energy that is looked at, so no onset is given. A clear window, in which it stays under 1 just above the plasmon, is looked for only where the plasmon lies under 5 eV.", "At 633 nm, by axis, ε is −4.9 + 23i across c and 9.4 + 7.6i along c. Depending on the polarisation, it reflects 60% across c and 33% along c, a contrast of 27 points.", "Between 0.5 and 5 eV, a small sphere of it in water absorbs with its most prominent peak at 1.12 eV, where its cross-section for each volume is 16 μm² per μm³ and ε is −3.6 + 3.0i for the polarisation that absorbs most. By 5 eV that cross-section has risen further, to 45. The sphere's plasmon needs ε₁ near −3.5 and a small ε₂.", "From 1.47 eV to 3.18 eV, ε₁ is negative for one polarisation and positive for another, and that is the widest of several such stretches. But to count as hyperbolic it has to be larger in size than ε₂ in both, and no such range is 0.05 eV wide. Within that stretch it comes nearest at 2.60 eV, where ε is −7.8 + 12i across c and 12 + 9.3i along c.", "The remaining notes are on the crystal's structure and ground state.", "Another structure of this formula, one from OQMD in space group P4/mbm too but with its atoms arranged differently, lies 17 meV per atom below the crystal."]}, "run_times": {"this_property": ["r²SCAN single point with independent-particle optics (10 atoms, 400 k-points, 200-point k-mesh for the optics, 140 bands, k·p interpolation between the k-points): 81 s on 4 vCPUs (AMD EPYC)."]}}